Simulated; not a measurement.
{"material": "amorphous Si₉₅H₅ at 2.196 g/cm³", "family": "covalent amorphous films", "design": {"base": "Si", "second": "H", "second_percent": 5, "third": null, "third_percent": 0, "fourth": null, "fourth_percent": 0, "packing": 95}, "nominal_atomic_percent": {"H": 5.0, "Si": 95.0}, "method": "One cell of this glass, which learned potentials quenched from the melt and DFT then relaxed. One cell's values scatter about the glass's. Springs hindered gas molecules from forming while it was hot, and where there is Si they also hinder any O from bonding to C or H. The density is an input. So fast a quench leaves far more dangling bonds than a real film has, and the composition may really crystallise or unmix. VASP then calculated the cells in r²SCAN+rVV10 at one k-point, without spin. A cell counts as relaxed if no force is over 0.15 eV/Å. A learned potential proposes how the ions follow a strain or a field, and directions in which it slides are pinned. That can leave one cell's modulus a fifth too high. The moduli are Voigt's averages, an upper bound. Neighbours are counted within 0.4 Å of the sum of their covalent radii but not across four-membered rings, and their means are over the atoms other than hydrogen. The mean bond length averages each kind of bond's median, and leaves out bonds to hydrogen. The formation energy is from the elements' crystals and molecules, whose runs had their own cutoff and k-meshes, with no correction. The electrons' responses are plain r²SCAN's. The spectrum is of independent electrons on a finer mesh, with the empty bands raised by HSE06's shift. The index is at 633 nm, from ε∞ in a finite field, with that spectrum's dispersion. A defect's absorption can pull a cell's index below √ε∞.", "check_against_measurements": {"summary": "Against measurements on deposited films, at their measured densities, this method's mean error, and its root-mean-square error in a change, were: Young's modulus 15% high and 31% (9 cases, and 4 with no value); index 31% high and 76% (10 cases, and 7 with no value); dielectric constant κ 4% low and 23% (13 cases, and 1 with no value). Over amorphous materials of all sorts, they were 1% high and 2% for 50 bond lengths, and 1% high and 13% for 53 coordination numbers. The index did no better than predicting no change. No formation energy or thermal conductivity was compared.", "properties": {"Young's modulus": {"bar": "missed, with an error in a change of 31%, against a bar of 22% and 143% for predicting no change", "least_change_taken_as_resolved": "37%"}, "dielectric constant κ": {"bar": "missed, with an error in a change of 23%, against a bar of 15% and 40% for predicting no change", "least_change_taken_as_resolved": "27%"}, "mean bond length": {"bar": "missed, with an error in a change of 2.7% among films, against a bar of 2% and 22% for predicting no change", "least_change_taken_as_resolved": "4%"}, "mean coordination number": {"bar": "missed, with an error in a change of 13% (15% among films), against a bar of 10% and 69% for predicting no change", "least_change_taken_as_resolved": "17%"}}, "failed": {"refractive index": "an error in a change of 76%, against a bar of 3.5% and 18% for predicting no change"}}, "atoms_in_the_cell": {"H": 6, "Si": 99}, "density_g_per_cm3": 2.196, "youngs_modulus_gpa": 103.713, "mean_coordination": 3.96, "mean_bond_length_angstrom": 2.368, "formation_energy_ev_per_atom": 0.265, "pressure_gpa": -1.516, "bulk_modulus_gpa": 62.941, "shear_modulus_gpa": 42.319, "failures": [], "structure_from_the_learned_potential": {"cubic_cell_side_angstrom": 12.82, "positions_angstrom": {"H": [[5.655, 0.156, 5.242], [7.448, 11.841, 4.086], [9.791, 4.931, 1.988], [2.953, 9.029, 6.49], [0.205, 9.547, 1.073], [1.036, 0.039, 3.03]], "Si": [[6.818, 2.076, 9.892], [10.171, 9.327, 10.162], [0.321, 10.938, 5.038], [10.83, 7.605, 0.916], [9.249, 0.13, 7.297], [11.96, 10.518, 7.073], [4.463, 11.407, 10.634], [5.504, 3.371, 5.136], [6.86, 7.511, 10.526], [1.489, 5.272, 9.695], [8.027, 0.228, 10.724], [8.519, 1.593, 5.6], [5.426, 1.314, 8.157], [9.121, 1.695, 1.39], [3.519, 2.843, 1.733], [4.513, 11.98, 8.382], [10.964, 2.348, 9.389], [8.058, 10.611, 4.672], [5.152, 7.526, 4.937], [1.219, 9.065, 3.975], [10.92, 5.925, 8.334], [7.516, 5.187, 0.044], [11.11, 11.706, 12.671], [4.418, 4.644, 11.474], [6.261, 10.423, 8.063], [11.412, 11.295, 10.344], [1.768, 2.029, 5.003], [11.297, 2.509, 0.608], [12.53, 1.821, 7.747], [12.278, 3.901, 2.31], [2.932, 7.761, 11.612], [5.532, 3.765, 2.734], [10.476, 7.959, 4.642], [8.142, 5.53, 10.598], [8.206, 5.843, 5.678], [5.513, 2.5, 11.812], [11.132, 3.155, 4.25], [6.776, 11.103, 10.266], [0.804, 7.234, 10.913], [9.735, 7.277, 6.812], [7.651, 4.038, 8.811], [2.61, 4.465, 0.149], [11.432, 12.752, 6.637], [8.486, 7.05, 3.664], [2.788, 5.472, 3.468], [9.866, 3.849, 7.968], [3.652, 9.152, 9.916], [8.28, 10.851, 6.965], [3.842, 0.64, 11.846], [5.637, 6.503, 12.258], [9.389, 3.798, 5.681], [3.872, 11.299, 4.53], [5.019, 6.093, 3.021], [1.9, 6.366, 1.481], [12.616, 7.133, 4.201], [6.241, 1.362, 5.92], [5.471, 8.258, 8.699], [4.697, 6.439, 7.242], [1.583, 1.349, 11.192], [9.978, 0.245, 9.519], [5.06, 7.773, 1.325], [1.43, 8.571, 9.1], [12.789, 3.219, 5.889], [8.867, 12.564, 0.066], [0.524, 5.619, 5.924], [1.706, 3.33, 3.071], [3.62, 0.441, 1.32], [2.06, 12.477, 5.507], [6.415, 4.883, 6.823], [6.247, 9.74, 1.908], [10.461, 5.688, 10.616], [8.171, 10.325, 0.625], [1.419, 10.015, 1.823], [11.501, 3.629, 11.333], [1.744, 1.361, 8.826], [7.041, 3.038, 0.926], [10.179, 10.198, 3.83], [3.338, 9.066, 5.037], [6.898, 8.77, 3.956], [0.354, 6.487, 8.063], [1.458, 12.433, 1.666], [2.88, 8.428, 0.957], [9.045, 6.155, 1.549], [9.921, 1.218, 3.644], [0.526, 10.715, 8.9], [4.653, 11.456, 2.448], [3.769, 4.982, 9.217], [11.275, 12.199, 4.342], [2.236, 12.126, 7.865], [2.827, 5.61, 5.802], [10.35, 9.893, 1.444], [3.36, 3.349, 6.021], [1.042, 3.662, 11.365], [11.344, 7.633, 11.443], [8.048, 9.424, 11.251], [12.756, 0.595, 0.114], [3.572, 2.798, 8.276], [9.926, 9.375, 7.787], [12.471, 6.262, 2.026]]}}, "structure_relaxed_by_dft": {"cubic_cell_side_angstrom": 12.82, "positions_angstrom": {"H": [[5.657, 0.133, 5.248], [7.439, 11.846, 4.071], [9.818, 4.929, 1.936], [3.028, 9.056, 6.519], [0.205, 9.561, 1.163], [0.996, 0.12, 3.031]], "Si": [[6.831, 2.054, 9.863], [10.17, 9.354, 10.142], [0.344, 10.918, 5.067], [10.831, 7.623, 0.906], [9.22, 0.165, 7.334], [11.946, 10.516, 7.073], [4.432, 11.356, 10.654], [5.484, 3.342, 5.123], [6.883, 7.512, 10.488], [1.533, 5.307, 9.729], [8.007, 0.206, 10.733], [8.523, 1.6, 5.608], [5.397, 1.301, 8.163], [9.109, 1.683, 1.399], [3.511, 2.824, 1.745], [4.493, 11.957, 8.391], [10.958, 2.372, 9.414], [8.046, 10.615, 4.662], [5.218, 7.498, 4.926], [1.253, 9.047, 4.027], [10.923, 5.96, 8.37], [7.508, 5.166, 0.029], [11.099, 11.71, 12.685], [4.449, 4.656, 11.465], [6.249, 10.411, 8.047], [11.413, 11.316, 10.347], [1.757, 2.03, 5.018], [11.278, 2.518, 0.611], [12.493, 1.81, 7.748], [12.295, 3.91, 2.299], [2.799, 7.968, 11.741], [5.527, 3.757, 2.723], [10.502, 7.963, 4.63], [8.118, 5.498, 10.58], [8.205, 5.847, 5.669], [5.527, 2.505, 11.778], [11.125, 3.167, 4.22], [6.759, 11.074, 10.258], [0.79, 7.258, 10.938], [9.738, 7.278, 6.799], [7.668, 4.015, 8.769], [2.653, 4.446, 0.152], [11.386, 12.751, 6.641], [8.521, 7.049, 3.644], [2.815, 5.468, 3.506], [9.902, 3.863, 7.956], [3.64, 9.054, 9.872], [8.262, 10.881, 6.961], [3.809, 0.634, 11.816], [5.669, 6.524, 12.229], [9.41, 3.807, 5.678], [3.804, 11.248, 4.461], [5.041, 6.071, 3.003], [1.94, 6.352, 1.513], [12.63, 7.119, 4.156], [6.24, 1.339, 5.928], [5.494, 8.219, 8.648], [4.684, 6.384, 7.253], [1.557, 1.363, 11.187], [9.968, 0.263, 9.541], [5.086, 7.749, 1.32], [1.362, 8.556, 9.062], [12.757, 3.203, 5.888], [8.85, 12.555, 0.072], [0.508, 5.593, 5.884], [1.712, 3.333, 3.086], [3.625, 0.433, 1.299], [2.073, 12.481, 5.495], [6.418, 4.862, 6.792], [6.265, 9.725, 1.881], [10.434, 5.693, 10.637], [8.19, 10.308, 0.627], [1.42, 10.063, 1.9], [11.505, 3.661, 11.352], [1.721, 1.379, 8.816], [7.031, 3.013, 0.921], [10.176, 10.213, 3.848], [3.387, 9.024, 5.053], [6.924, 8.76, 3.933], [0.359, 6.451, 8.037], [1.441, 12.473, 1.682], [2.909, 8.461, 1.116], [9.051, 6.156, 1.524], [9.938, 1.208, 3.645], [0.515, 10.743, 8.899], [4.678, 11.451, 2.417], [3.801, 4.985, 9.217], [11.31, 12.199, 4.345], [2.23, 12.144, 7.854], [2.812, 5.599, 5.837], [10.375, 9.902, 1.457], [3.353, 3.35, 6.018], [1.049, 3.689, 11.381], [11.32, 7.653, 11.436], [8.062, 9.418, 11.242], [12.734, 0.61, 0.117], [3.558, 2.801, 8.278], [9.901, 9.383, 7.773], [12.488, 6.268, 1.971]]}}, "run_times": ["melt and quenches on learned NEPs in LAMMPS, and an anneal on PET-MAD-S 1.6, 6 runs (101 to 106 atoms): 4,521 to 5,308 s each on 4 vCPUs (AMD EPYC).", "r²SCAN+rVV10 relaxation in VASP, 6 runs (101 to 106 atoms): 311 to 641 s each on 16 vCPUs (AMD EPYC, Intel Xeon).", "r²SCAN response to a field in VASP, with no result, 3 runs: 37 to 63 s each on 16 vCPUs (AMD EPYC, Intel Xeon).", "r²SCAN+rVV10 elastic constants in VASP, 6 runs (101 to 106 atoms): 507 to 1,060 s each on 16 vCPUs (AMD EPYC, Intel Xeon).", "HSE06 levels in VASP, 4 runs (101 to 106 atoms): 92 to 145 s each on 16 vCPUs (AMD EPYC).", "r²SCAN optical spectrum in VASP, 4 runs (101 to 106 atoms): 282 to 876 s each on 16 vCPUs (AMD EPYC, Intel Xeon).", "r²SCAN response to a field in VASP (105 atoms): 1,238 s on 16 vCPUs (AMD EPYC).", "r²SCAN+rVV10 force constants in VASP (105 atoms): 332 s on 16 vCPUs (AMD EPYC)."]}